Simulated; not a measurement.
{"formula": "Rh2Cd5", "space_group": "Pbam", "property": "Bader charges", "method": {"name": "r²SCAN, with Bader's analysis of the density", "program": "our DFT code", "known_error": "In our tests on over 100 crystals, our DFT code's and VASP's mean charges of an element differed by 0.01 e in the median, and by about 0.3 e at most, in perchlorates, where our DFT code's match a calculation with all the electrons."}, "notes": ["A Bader charge is not an oxidation state: in a salt it's usually smaller, and in an alloy it also counts how the atoms share the space.", "Our own script averages the atoms' charges, and gives any maximum of the density on a bond between two like atoms of a non-metal or metalloid to those atoms.", "Electrons between the atoms, as in an electride, count as an atom's unless the density has a maximum there."], "structure": {"cell": {"a": 5.663, "b": 10.686, "c": 4.368}, "sites": [["Rh", "4g", 0.1419, 0.1444, 0], ["Cd", "2b", 0, 0, 0.5], ["Cd", "4g", 0.1637, 0.4024, 0], ["Cd", "4h", 0.1041, 0.7244, 0.5]], "relaxed_in": "r²SCAN", "starting_structure": "a calculated one from the Materials Cloud three-dimensional crystals database, as copied in the data set Massive Atomic Diversity"}, "values": {"mean_charges_e": {"Rh": -0.58, "Cd": 0.23}, "mean_basin_volumes_Å3": {"Rh": 19.1, "Cd": 18.8}}, "ground_state": {"method": "r²SCAN", "program": "our DFT code", "energy_above_hull_meV_per_atom": 0, "magnetic_order": "none"}, "run_times": {"this_property": ["Our DFT code, r²SCAN single point with Bader charges (14 atoms, 360 k-points): 18 s on 16 vCPUs (AMD EPYC)."]}}